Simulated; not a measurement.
{"formula": "RhPdCu3", "space_group": "Cm", "property": "optical response and colour of a metal", "method": {"name": "r²SCAN", "program": "dft", "known_error": "In our tests on 21 metals, its reflectance near 633 nm missed the measured one by 4 percentage points in the median, but by 19 to 28 in copper, TiN and AuAl₂, and in an earlier test by 38 in VN."}, "notes": ["The spectrum is that of independent particles, without local fields or spin–orbit coupling. The free electrons' damping isn't calculated, but taken as 0.1 eV. The transitions between bands are smeared by 0.1 eV, and their lifetimes, which would smooth peaks and dips, are left out.", "A reflectance is a flat surface's at normal incidence, and the colour is that of its mirror reflection in daylight. They and ε are means over polarisations. The film is free-standing and has that mean ε, and the sunlight is AM1.5G. The sphere is far smaller than the wavelength, and a value for a range is a mean over photon energy.", "r²SCAN puts the filled d bands of Cu too high, so any transitions from them begin too low, in a true metal by some tenths of an eV.", "The lowest plasmon is taken as the first energy at which ε₁ rises through zero with an ε₂ under 2, or under 5 if that zero is sharp."], "structure": {"cell": {"a": 13.705, "b": 2.689, "c": 7.167, "beta": 105.29}, "sites": [["Rh", "2a", 0, 0, 0], ["Rh", "2a", 0.4006, 0, 0.7041], ["Pd", "2a", 0.1962, 0, 0.6047], ["Pd", "2a", 0.7981, 0, 0.3782], ["Cu", "2a", 0.1936, 0, 0.085], ["Cu", "2a", 0.4021, 0, 0.1945], ["Cu", "2a", 0.5979, 0, 0.3006], ["Cu", "2a", 0.5974, 0, 0.7972], ["Cu", "2a", 0.7983, 0, 0.9118], ["Cu", "2a", 0.9981, 0, 0.4932]], "relaxed_in": "r²SCAN", "starting_structure": "a calculated one from the Alexandria database"}, "values": {"unscreened_plasma_energy_of_free_electrons_eV": 4.18, "least_unscreened_plasma_energy_over_polarisations_eV": 3.27, "polarisation_of_plasmon_and_onset": "in the direction in which the crystal conducts best", "lowest_plasmon_eV": null, "interband_onset_eV": null, "reflectance_percent": {"450 nm": 62, "550 nm": 67, "633 nm": 69, "650 nm": 70}, "permittivity_at_633_nm": {"ε1": -14, "ε2": 21}, "interband_ε2": {"0.5 eV": 128, "0.75 eV": 79, "1 eV": 60, "1.25 eV": 45, "1.5 eV": 32, "2 eV": 20, "3 eV": 11, "5 eV": 5.2}, "plasmonic_quality_−ε1/ε2_at_633_nm": 0.68, "colour_CIELAB": {"L*": 85, "a*": 1, "b*": 4, "C*": 4}, "sunlight_absorbed_by_an_opaque_piece_percent": 29, "daylight_through_a_10_nm_film_percent": 22, "width_of_hyperbolic_range_eV": 0.0, "absorption_of_a_small_sphere_in_water_um2_per_um3": {"400 to 700 nm": 16, "700 to 1350 nm": 3.1}, "mean_interband_ε2_from_800_to_2500_nm": 64}, "ground_state": {"method": "r²SCAN", "program": "dft", "energy_above_hull_meV_per_atom": 69, "magnetic_order": "none"}, "notes_on_the_results": {"notes": ["The free electrons' plasma energy is 4.18 eV (5.1 along b, 4.0 at 31° from c and 3.3 at 47° from a). The plasmon is given for light polarised in the direction in which the crystal conducts best. That polarisation's ε₁ first rises through zero at 8.55 eV, but with an ε₂ of 2.5 that is too damped to count as a plasmon. With such a loss a zero counts only if its width is under a fifth of its energy, and this one's width is more than that energy. That polarisation has no plasmon up to 24 eV.", "For light polarised in the direction in which the crystal conducts best, the ε₂ of the transitions between bands is already over 1 at 0.3 eV, the lowest energy that is looked at, so no onset is given.", "At 633 nm, depending on the polarisation, the reflectance runs from 68 to 71%, a contrast of 4 points by the unrounded values.", "The absorption of a small sphere of it in water has no strong, clear peak between 0.5 and 5 eV, but rises to 91 μm² per μm³ by 5 eV. The sphere's plasmon needs ε₁ near −3.5 and a small ε₂."]}, "run_times": {"this_property": ["r²SCAN single point with independent-particle optics (10 atoms, 480 k-points, 155 bands, k·p interpolation between the k-points): 3.6 min on 4 vCPUs (Intel Xeon)."]}}